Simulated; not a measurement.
{"formula": "Na3Tl3MgCl8", "space_group": "R-3m", "property": "electric field gradients and quadrupole couplings", "method": {"name": "r²SCAN+rVV10", "program": "dft", "known_error": "In our tests on 74 crystals, 83 quadrupole couplings of various elements lay typically 10% from the measured ones, and within 25% four times in five, though small ones can be far off."}, "notes": ["The gradients are for atoms at rest. Vzz is the tensor's principal value of largest size. A coupling is the size of eQVzz/h, for the isotope's tabulated quadrupole moment Q (Stone, IAEA, INDC(NDS)-0833, 2021). A site's number counts its element's sites in the structure's order.", "Spin–orbit coupling is left out, which can move the gradients at and beside Tl. In our tests it moved some heavy elements' by next to nothing, and Bi's in Bi₂Se₃ by over half.", "We haven't compared a gradient at Tl with measurement, so the known error doesn't cover it.", "The remaining notes are on the crystal's structure and ground state.", "Without spin–orbit coupling, the gap in r²SCAN+rVV10 of a halide of Tl or Pb is typically about 10% too narrow.", "With spin–orbit coupling a gap in r²SCAN+rVV10 is usually too narrow, so it needn't be nearer the real one than the gap without."], "structure": {"cell": {"a": 7.976, "c": 22.165}, "sites": [["Na", "9d", 0.5, 0, 0.5], ["Tl", "9e", 0.5, 0, 0], ["Mg", "3b", 0, 0, 0.5], ["Cl", "6c", 0, 0, 0.2359], ["Cl", "18h", 0.152, 0.848, 0.5644]], "relaxed_in": "r²SCAN+rVV10", "starting_structure": "a calculated one from the Alexandria database"}, "values": {"sites": {"Na": {"Vzz_1e21_V_per_m2": 0.37, "asymmetry": 0.19, "isotope": "23Na", "quadrupole_coupling_size_MHz": 0.938, "highest_NQR_line_MHz": 0.472}, "Tl": {"Vzz_1e21_V_per_m2": -9.62, "asymmetry": 0.4}, "Mg": {"Vzz_1e21_V_per_m2": 0.099, "asymmetry": 0.0, "isotope": "25Mg", "quadrupole_coupling_size_MHz": 0.478, "highest_NQR_line_MHz": 0.143}, "Cl1": {"Vzz_1e21_V_per_m2": 1.6, "asymmetry": 0.0, "Vzz_axis": "along c", "isotope": "35Cl", "quadrupole_coupling_size_MHz": 3.16, "highest_NQR_line_MHz": 1.58}, "Cl2": {"Vzz_1e21_V_per_m2": 2.36, "asymmetry": 0.68, "Vzz_axis": "towards a neighbouring Mg", "isotope": "35Cl", "quadrupole_coupling_size_MHz": 4.67, "highest_NQR_line_MHz": 2.5}}}, "ground_state": {"method": "r²SCAN+rVV10", "program": "dft", "energy_above_hull_meV_per_atom": 40, "magnetic_order": "none"}, "notes_on_the_results": {"notes": ["By Löwdin's projections, Cl1's p orbital along the axis of Vzz holds 1.84 electrons, and the two across it 1.88 each on average; Cl2's p orbital along the axis of Vzz holds 1.89 electrons, and the two across it 1.88 each on average. These counts move charge from anions to cations, so they compare only between sites with like neighbours, and to about 0.03 electron. In our tests an imbalance of under 0.2 electron followed the gradient poorly."]}, "run_times": {"this_property": ["r²SCAN+rVV10 single point with electric field gradients (15 atoms, 100 k-points): 30 s on 4 vCPUs (Intel Xeon).", "r²SCAN+rVV10 single point (15 atoms, 100 k-points): 40 s on 4 vCPUs (Intel Xeon).", "Together these used 4.7 vCPU-minutes."]}}